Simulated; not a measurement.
{"formula": "Y5Al2Bi", "space_group": "I4/mcm", "property": "Bader charges", "method": {"name": "r²SCAN, with Bader's analysis of an all-electron density by linearised augmented plane waves (LAPW), on the structure that was relaxed by PAW", "program": "The DFT code, after a first analysis in the DFT code", "known_error": "LAPW is used since a first analysis by PAW showed a very flat density between the atoms. There a small change of the density can create, remove or multiply the electrons outside the atoms, and the DFT code warns that even a small error or strain can change an atom's charge by over 1 e. We give no figure for LAPW's own error, and these values are for one functional, one volume and one k-mesh, and for its default basis. A larger basis can still change or remove a faint maximum."}, "notes": ["Sites are numbered by element in the order of the structure's list, and are given only where an element's atoms differ by 0.05 e or more.", "A Bader charge is not an oxidation state: in a salt it's usually smaller, and in an alloy it also counts how the atoms share the space.", "Our own script averages the atoms' charges, and gives any maximum of the density on a bond between two like atoms of a non-metal or metalloid to those atoms.", "Electrons between the atoms, as in an electride, count as an atom's unless the density has a maximum there.", "The values leave out spin–orbit coupling."], "values": {"mean_charges_e": {"Y": 1.28, "Al": -2.14, "Bi": -2.02}, "charges_of_unlike_sites_e": {"Y1": 1.43, "Y2": 1.24}, "mean_basin_volumes_Å3": {"Y": 20.4, "Al": 36.4, "Bi": 45.0}, "electrons_outside_the_atoms_per_formula_unit": 0.12}, "structure": {"cell": {"a": 8.25, "c": 13.004}, "sites": [["Y", "4c", 0, 0, 0], ["Y", "16l", 0.1566, 0.6566, 0.1441], ["Al", "8h", 0.3601, 0.8601, 0], ["Bi", "4a", 0, 0, 0.25]], "relaxed_in": "r²SCAN", "starting_structure": "a calculated one from the Alexandria database"}, "ground_state": {"method": "r²SCAN", "program": "dft", "energy_above_hull_meV_per_atom": 4, "magnetic_order": "none"}, "notes_on_the_results": {"notes": ["The density has maxima away from the nuclei, whose 0.12 electrons per formula unit belong to no atom.", "Those maxima are faint: on the way to a nearby nucleus the density falls by at most 0.6%. The charges of a formula unit's atoms add up to the electrons outside the atoms, and so depend on them too.", "A run by PAW on the same build, with a cutoff of 700 eV, has 0.11 electrons per formula unit outside the atoms, and the same charges within 0.01 e."]}, "run_times": {"this_property": ["r²SCAN single point with Bader charges (16 atoms, 200 k-points): 42 s on 4 vCPUs (AMD EPYC).", "r²SCAN all-electron LAPW single point with Bader charges (16 atoms, 200 k-points): 2.0 min on 4 vCPUs (Intel Xeon).", "r²SCAN single point with Bader charges (16 atoms, 200 k-points, 700 eV cutoff): 44 s on 4 vCPUs (Intel Xeon).", "Together these used 14 vCPU-minutes."]}}